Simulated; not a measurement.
{"formula": "Zn2SiO4", "space_group": "Pbca", "property": "infrared spectrum", "method": {"name": "r²SCAN, from the harmonic vibrations at Γ and the Born charges", "program": "dft", "known_error": "In our tests of r²SCAN on 200 measured infrared and Raman lines of 41 crystals, half of the frequencies were within 1.6% and nine in ten within 7%, soft ones worst, but no intensity was compared with a measurement."}, "notes": ["By symmetry, the optical modes are 21Ag + 21B1g + 21B2g + 21B3g, seen in Raman spectra alone; 20B1u + 20B2u + 20B3u, seen in infrared spectra alone; and 21Au, seen in neither.", "Only a few kinds of bond are examined in naming a mode's motion, so it may also stretch others.", "The lines are at their harmonic, transverse frequencies. Stability away from Γ wasn't calculated. Intensities are areas, averaged over directions and for a mole of the formula as it's written. A relative one has the largest as 100, and is null where symmetry forbids the line. Brackets give the direction of the field that is absorbed. Only the main shares of the kinetic energy are given.", "The remaining notes are on the crystal's structure and ground state.", "The measured crystal that matches it was made under high pressure, and may be only metastable at normal pressure.", "A real form can lie above another if it is made at high pressure or temperature. DFT can also misrank two forms, as r²SCAN puts rutile above anatase, and hcp Co above bcc.", "The gap in r²SCAN is typically 20 to 30% too narrow, by our tests."], "caution": "Some of these results are doubtful; see the notes after them.", "structure": {"cell": {"a": 6.108, "b": 10.905, "c": 9.678}, "sites": [["Zn", "8c", 0.0563, 0.1594, 0.185], ["Zn", "8c", 0.1539, 0.5634, 0.9193], ["Si", "8c", 0.1371, 0.6246, 0.6196], ["O", "8c", 0.0758, 0.1359, 0.9814], ["O", "8c", 0.0971, 0.5132, 0.7301], ["O", "8c", 0.1495, 0.0987, 0.5231], ["O", "8c", 0.1686, 0.7511, 0.2148]], "relaxed_in": "r²SCAN", "starting_structure": "a measured one from the Crystallography Open Database"}, "values": {"infrared_active_lines": 60, "strongest_line_cm-1": 903, "its_intensity_km_per_mol": 775, "total_intensity_km_per_mol": 4121, "highest_polar_longitudinal_frequency_cm-1": 1005, "lines": [{"frequency_cm-1": 58, "symmetry": "B2u (∥ b)", "relative_intensity": 0, "raman_active": false, "kinetic_energy": "Zn 62%, O 28%"}, {"frequency_cm-1": 68, "symmetry": "Ag", "relative_intensity": null, "raman_active": true, "kinetic_energy": "Zn 72%, O 20%"}, {"frequency_cm-1": 69, "symmetry": "Au", "relative_intensity": null, "raman_active": false, "kinetic_energy": "Zn 73%, O 20%"}, {"frequency_cm-1": 72, "symmetry": "B1u (∥ c)", "relative_intensity": 0, "raman_active": false, "kinetic_energy": "Zn 71%, O 22%"}, {"frequency_cm-1": 80, "symmetry": "Au", "relative_intensity": null, "raman_active": false, "kinetic_energy": "Zn 80%, O 16%"}, {"frequency_cm-1": 80, "symmetry": "Ag", "relative_intensity": null, "raman_active": true, "kinetic_energy": "Zn 76%, O 18%"}, {"frequency_cm-1": 81, "symmetry": "B2g", "relative_intensity": null, "raman_active": true, "kinetic_energy": "Zn 77%, O 20%"}, {"frequency_cm-1": 86, "symmetry": "B1g", "relative_intensity": null, "raman_active": true, "kinetic_energy": "Zn 76%, O 17%"}, {"frequency_cm-1": 87, "symmetry": "B3u (∥ a)", "relative_intensity": 0, "raman_active": false, "kinetic_energy": "Zn 85%"}, {"frequency_cm-1": 94, "symmetry": "B1u (∥ c)", "relative_intensity": 0, "raman_active": false, "kinetic_energy": "Zn 64%, O 26%"}, {"frequency_cm-1": 99, "symmetry": "B2u (∥ b)", "relative_intensity": 0, "raman_active": false, "kinetic_energy": "Zn 85%"}, {"frequency_cm-1": 100, "symmetry": "B1g", "relative_intensity": null, "raman_active": true, "kinetic_energy": "Zn 74%, O 20%"}, {"frequency_cm-1": 101, "symmetry": "B3g", "relative_intensity": null, "raman_active": true, "kinetic_energy": "Zn 87%"}, {"frequency_cm-1": 102, "symmetry": "B2g", "relative_intensity": null, "raman_active": true, "kinetic_energy": "Zn 67%, O 24%"}, {"frequency_cm-1": 107, "symmetry": "Ag", "relative_intensity": null, "raman_active": true, "kinetic_energy": "Zn 73%, O 25%"}, {"frequency_cm-1": 107, "symmetry": "Au", "relative_intensity": null, "raman_active": false, "kinetic_energy": "Zn 72%, O 17%"}, {"frequency_cm-1": 113, "symmetry": "B3u (∥ a)", "relative_intensity": 0, "raman_active": false, "kinetic_energy": "Zn 78%, O 18%"}, {"frequency_cm-1": 114, "symmetry": "B2u (∥ b)", "relative_intensity": 0, "raman_active": false, "kinetic_energy": "Zn 66%, O 26%"}, {"frequency_cm-1": 118, "symmetry": "B1g", "relative_intensity": null, "raman_active": true, "kinetic_energy": "Zn 80%, O 18%"}, {"frequency_cm-1": 119, "symmetry": "B1u (∥ c)", "relative_intensity": 1, "raman_active": false, "kinetic_energy": "Zn 78%, O 17%"}, {"frequency_cm-1": 124, "symmetry": "B3g", "relative_intensity": null, "raman_active": true, "kinetic_energy": "Zn 78%, O 16%"}, {"frequency_cm-1": 125, "symmetry": "B2g", "relative_intensity": null, "raman_active": true, "kinetic_energy": "Zn 77%, O 17%"}, {"frequency_cm-1": 127, "symmetry": "B3g", "relative_intensity": null, "raman_active": true, "kinetic_energy": "Zn 80%, O 17%"}, {"frequency_cm-1": 130, "symmetry": "Ag", "relative_intensity": null, "raman_active": true, "kinetic_energy": "Zn 57%, O 30%"}, {"frequency_cm-1": 136, "symmetry": "B1g", "relative_intensity": null, "raman_active": true, "kinetic_energy": "Zn 65%, O 27%"}, {"frequency_cm-1": 138, "symmetry": "B2u (∥ b)", "relative_intensity": 0, "raman_active": false, "kinetic_energy": "Zn 66%, O 28%"}, {"frequency_cm-1": 143, "symmetry": "B3u (∥ a)", "relative_intensity": 8, "raman_active": false, "kinetic_energy": "Zn 53%, O 42%"}, {"frequency_cm-1": 146, "symmetry": "Au", "relative_intensity": null, "raman_active": false, "kinetic_energy": "Zn 76%, O 18%"}, {"frequency_cm-1": 149, "symmetry": "Ag", "relative_intensity": null, "raman_active": true, "kinetic_energy": "Zn 64%, O 30%"}, {"frequency_cm-1": 150, "symmetry": "Au", "relative_intensity": null, "raman_active": false, "kinetic_energy": "Zn 56%, O 31%"}, {"frequency_cm-1": 151, "symmetry": "B3g", "relative_intensity": null, "raman_active": true, "kinetic_energy": "Zn 79%"}, {"frequency_cm-1": 158, "symmetry": "B1u (∥ c)", "relative_intensity": 0, "raman_active": false, "kinetic_energy": "Zn 61%, O 32%"}, {"frequency_cm-1": 158, "symmetry": "B2g", "relative_intensity": null, "raman_active": true, "kinetic_energy": "Zn 58%, O 31%"}, {"frequency_cm-1": 160, "symmetry": "B3u (∥ a)", "relative_intensity": 0, "raman_active": false, "kinetic_energy": "Zn 85%"}, {"frequency_cm-1": 166, "symmetry": "B1g", "relative_intensity": null, "raman_active": true, "kinetic_energy": "O 54%, Zn 32%"}, {"frequency_cm-1": 166, "symmetry": "Ag", "relative_intensity": null, "raman_active": true, "kinetic_energy": "O 52%, Zn 39%"}, {"frequency_cm-1": 168, "symmetry": "B3g", "relative_intensity": null, "raman_active": true, "kinetic_energy": "Zn 63%, O 30%"}, {"frequency_cm-1": 171, "symmetry": "B2u (∥ b)", "relative_intensity": 0, "raman_active": false, "kinetic_energy": "O 58%, Zn 40%"}, {"frequency_cm-1": 173, "symmetry": "B3u (∥ a)", "relative_intensity": 4, "raman_active": false, "kinetic_energy": "Zn 62%, O 37%"}, {"frequency_cm-1": 179, "symmetry": "B1g", "relative_intensity": null, "raman_active": true, "kinetic_energy": "Zn 68%, O 31%"}, {"frequency_cm-1": 180, "symmetry": "B2g", "relative_intensity": null, "raman_active": true, "kinetic_energy": "Zn 77%"}, {"frequency_cm-1": 182, "symmetry": "B3g", "relative_intensity": null, "raman_active": true, "kinetic_energy": "O 53%, Zn 29%, Si 18%"}, {"frequency_cm-1": 183, "symmetry": "Ag", "relative_intensity": null, "raman_active": true, "kinetic_energy": "Zn 80%"}, {"frequency_cm-1": 189, "symmetry": "B2u (∥ b)", "relative_intensity": 2, "raman_active": false, "kinetic_energy": "Zn 62%, O 34%"}, {"frequency_cm-1": 194, "symmetry": "B1u (∥ c)", "relative_intensity": 7, "raman_active": false, "kinetic_energy": "Zn 59%, O 36%"}, {"frequency_cm-1": 197, "symmetry": "B2g", "relative_intensity": null, "raman_active": true, "kinetic_energy": "Zn 53%, O 42%"}, {"frequency_cm-1": 199, "symmetry": "Au", "relative_intensity": null, "raman_active": false, "kinetic_energy": "O 74%, Zn 20%"}, {"frequency_cm-1": 205, "symmetry": "B2g", "relative_intensity": null, "raman_active": true, "kinetic_energy": "Zn 61%, O 32%"}, {"frequency_cm-1": 206, "symmetry": "B3u (∥ a)", "relative_intensity": 0, "raman_active": false, "kinetic_energy": "Zn 56%, O 27%, Si 17%"}, {"frequency_cm-1": 208, "symmetry": "Au", "relative_intensity": null, "raman_active": false, "kinetic_energy": "Zn 80%, O 17%"}, {"frequency_cm-1": 223, "symmetry": "B3g", "relative_intensity": null, "raman_active": true, "kinetic_energy": "O 81%, Zn 18%", "motion": "turns SiO₄ groups"}, {"frequency_cm-1": 226, "symmetry": "B1u (∥ c)", "relative_intensity": 7, "raman_active": false, "kinetic_energy": "Zn 50%, O 45%"}, {"frequency_cm-1": 226, "symmetry": "B1g", "relative_intensity": null, "raman_active": true, "kinetic_energy": "Zn 83%"}, {"frequency_cm-1": 231, "symmetry": "B2g", "relative_intensity": null, "raman_active": true, "kinetic_energy": "O 66%, Zn 28%"}, {"frequency_cm-1": 234, "symmetry": "B1u (∥ c)", "relative_intensity": 6, "raman_active": false, "kinetic_energy": "O 53%, Zn 37%"}, {"frequency_cm-1": 238, "symmetry": "Ag", "relative_intensity": null, "raman_active": true, "kinetic_energy": "O 68%, Zn 29%"}, {"frequency_cm-1": 241, "symmetry": "Au", "relative_intensity": null, "raman_active": false, "kinetic_energy": "O 74%, Zn 21%"}, {"frequency_cm-1": 241, "symmetry": "B1g", "relative_intensity": null, "raman_active": true, "kinetic_energy": "O 65%, Zn 33%"}, {"frequency_cm-1": 241, "symmetry": "B3u (∥ a)", "relative_intensity": 5, "raman_active": false, "kinetic_energy": "O 82%, Zn 16%"}, {"frequency_cm-1": 242, "symmetry": "B3g", "relative_intensity": null, "raman_active": true, "kinetic_energy": "Zn 58%, O 37%"}, {"frequency_cm-1": 245, "symmetry": "B2u (∥ b)", "relative_intensity": 19, "raman_active": false, "kinetic_energy": "O 69%, Zn 28%"}, {"frequency_cm-1": 249, "symmetry": "B1u (∥ c)", "relative_intensity": 0, "raman_active": false, "kinetic_energy": "O 58%, Zn 40%"}, {"frequency_cm-1": 255, "symmetry": "B2u (∥ b)", "relative_intensity": 12, "raman_active": false, "kinetic_energy": "Zn 49%, O 47%"}, {"frequency_cm-1": 263, "symmetry": "B1g", "relative_intensity": null, "raman_active": true, "kinetic_energy": "O 64%, Si 19%, Zn 17%"}, {"frequency_cm-1": 269, "symmetry": "B2g", "relative_intensity": null, "raman_active": true, "kinetic_energy": "O 64%, Zn 30%"}, {"frequency_cm-1": 275, "symmetry": "Au", "relative_intensity": null, "raman_active": false, "kinetic_energy": "O 52%, Zn 34%"}, {"frequency_cm-1": 275, "symmetry": "B3u (∥ a)", "relative_intensity": 0, "raman_active": false, "kinetic_energy": "O 76%"}, {"frequency_cm-1": 278, "symmetry": "Ag", "relative_intensity": null, "raman_active": true, "kinetic_energy": "O 68%, Zn 23%"}, {"frequency_cm-1": 289, "symmetry": "B3g", "relative_intensity": null, "raman_active": true, "kinetic_energy": "O 48%, Zn 37%"}, {"frequency_cm-1": 321, "symmetry": "Ag", "relative_intensity": null, "raman_active": true, "kinetic_energy": "O 84%", "motion": "bends SiO₄ groups"}, {"frequency_cm-1": 326, "symmetry": "B2u (∥ b)", "relative_intensity": 0, "raman_active": false, "kinetic_energy": "O 72%, Si 23%"}, {"frequency_cm-1": 326, "symmetry": "Au", "relative_intensity": null, "raman_active": false, "kinetic_energy": "O 67%, Zn 21%"}, {"frequency_cm-1": 327, "symmetry": "B3u (∥ a)", "relative_intensity": 0, "raman_active": false, "kinetic_energy": "O 65%, Si 18%, Zn 17%"}, {"frequency_cm-1": 332, "symmetry": "B1g", "relative_intensity": null, "raman_active": true, "kinetic_energy": "O 79%", "motion": "bends SiO₄ groups"}, {"frequency_cm-1": 336, "symmetry": "B3g", "relative_intensity": null, "raman_active": true, "kinetic_energy": "O 59%, Si 26%", "motion": "shifts SiO₄ groups"}, {"frequency_cm-1": 341, "symmetry": "B1u (∥ c)", "relative_intensity": 12, "raman_active": false, "kinetic_energy": "O 51%, Zn 26%, Si 22%", "motion": "stretches Zn–O"}, {"frequency_cm-1": 347, "symmetry": "B2g", "relative_intensity": null, "raman_active": true, "kinetic_energy": "O 54%, Zn 23%, Si 23%", "motion": "shifts SiO₄ groups"}, {"frequency_cm-1": 347, "symmetry": "Au", "relative_intensity": null, "raman_active": false, "kinetic_energy": "O 65%, Zn 19%, Si 15%", "motion": "stretches Zn–O"}, {"frequency_cm-1": 352, "symmetry": "B3g", "relative_intensity": null, "raman_active": true, "kinetic_energy": "O 84%", "motion": "bends SiO₄ groups"}, {"frequency_cm-1": 352, "symmetry": "B1g", "relative_intensity": null, "raman_active": true, "kinetic_energy": "O 65%, Si 24%", "motion": "stretches Zn–O"}, {"frequency_cm-1": 352, "symmetry": "B3u (∥ a)", "relative_intensity": 1, "raman_active": false, "kinetic_energy": "O 54%, Si 31%", "motion": "stretches Zn–O"}, {"frequency_cm-1": 354, "symmetry": "B2u (∥ b)", "relative_intensity": 11, "raman_active": false, "kinetic_energy": "O 60%, Si 22%, Zn 19%", "motion": "stretches Zn–O"}, {"frequency_cm-1": 358, "symmetry": "Ag", "relative_intensity": null, "raman_active": true, "kinetic_energy": "O 59%, Zn 21%, Si 20%", "motion": "stretches Zn–O"}, {"frequency_cm-1": 361, "symmetry": "B1u (∥ c)", "relative_intensity": 0, "raman_active": false, "kinetic_energy": "O 87%", "motion": "bends SiO₄ groups"}, {"frequency_cm-1": 367, "symmetry": "B2g", "relative_intensity": null, "raman_active": true, "kinetic_energy": "O 85%", "motion": "bends SiO₄ groups"}, {"frequency_cm-1": 383, "symmetry": "B3u (∥ a)", "relative_intensity": 16, "raman_active": false, "kinetic_energy": "O 56%, Zn 25%, Si 19%", "motion": "stretches Zn–O"}, {"frequency_cm-1": 394, "symmetry": "Ag", "relative_intensity": null, "raman_active": true, "kinetic_energy": "O 53%, Zn 25%, Si 21%", "motion": "stretches Zn–O"}, {"frequency_cm-1": 401, "symmetry": "B2u (∥ b)", "relative_intensity": 0, "raman_active": false, "kinetic_energy": "O 65%, Zn 22%", "motion": "stretches Zn–O"}, {"frequency_cm-1": 411, "symmetry": "Au", "relative_intensity": null, "raman_active": false, "kinetic_energy": "O 53%, Si 25%, Zn 22%", "motion": "stretches Zn–O"}, {"frequency_cm-1": 413, "symmetry": "B1g", "relative_intensity": null, "raman_active": true, "kinetic_energy": "O 66%, Zn 22%", "motion": "stretches Zn–O"}, {"frequency_cm-1": 415, "symmetry": "B3u (∥ a)", "relative_intensity": 4, "raman_active": false, "kinetic_energy": "O 81%", "motion": "stretches Zn–O"}, {"frequency_cm-1": 417, "symmetry": "B2u (∥ b)", "relative_intensity": 0, "raman_active": false, "kinetic_energy": "O 82%", "motion": "stretches Zn–O"}, {"frequency_cm-1": 418, "symmetry": "B1u (∥ c)", "relative_intensity": 3, "raman_active": false, "kinetic_energy": "O 55%, Zn 25%, Si 20%", "motion": "stretches Zn–O"}, {"frequency_cm-1": 424, "symmetry": "B2g", "relative_intensity": null, "raman_active": true, "kinetic_energy": "O 60%, Si 21%, Zn 19%", "motion": "stretches Zn–O"}, {"frequency_cm-1": 427, "symmetry": "B3g", "relative_intensity": null, "raman_active": true, "kinetic_energy": "O 49%, Zn 26%, Si 25%", "motion": "stretches Zn–O"}, {"frequency_cm-1": 445, "symmetry": "Ag", "relative_intensity": null, "raman_active": true, "kinetic_energy": "O 77%", "motion": "stretches Zn–O"}, {"frequency_cm-1": 453, "symmetry": "B1u (∥ c)", "relative_intensity": 0, "raman_active": false, "kinetic_energy": "O 72%, Si 19%", "motion": "bends SiO₄ groups"}, {"frequency_cm-1": 454, "symmetry": "Au", "relative_intensity": null, "raman_active": false, "kinetic_energy": "O 84%", "motion": "stretches Zn–O"}, {"frequency_cm-1": 455, "symmetry": "B1g", "relative_intensity": null, "raman_active": true, "kinetic_energy": "O 78%", "motion": "stretches Zn–O"}, {"frequency_cm-1": 455, "symmetry": "B1g", "relative_intensity": null, "raman_active": true, "kinetic_energy": "O 70%, Si 25%", "motion": "bends SiO₄ groups"}, {"frequency_cm-1": 461, "symmetry": "B1u (∥ c)", "relative_intensity": 0, "raman_active": false, "kinetic_energy": "O 76%, Si 21%", "motion": "bends SiO₄ groups"}, {"frequency_cm-1": 461, "symmetry": "B2u (∥ b)", "relative_intensity": 3, "raman_active": false, "kinetic_energy": "O 54%, Si 33%", "motion": "bends SiO₄ groups"}, {"frequency_cm-1": 462, "symmetry": "B2g", "relative_intensity": null, "raman_active": true, "kinetic_energy": "O 69%, Si 26%", "motion": "bends SiO₄ groups"}, {"frequency_cm-1": 462, "symmetry": "Ag", "relative_intensity": null, "raman_active": true, "kinetic_energy": "O 77%", "motion": "bends SiO₄ groups"}, {"frequency_cm-1": 467, "symmetry": "B3g", "relative_intensity": null, "raman_active": true, "kinetic_energy": "O 82%", "motion": "stretches Zn–O"}, {"frequency_cm-1": 468, "symmetry": "B3u (∥ a)", "relative_intensity": 1, "raman_active": false, "kinetic_energy": "O 76%, Si 20%", "motion": "bends SiO₄ groups"}, {"frequency_cm-1": 472, "symmetry": "B3g", "relative_intensity": null, "raman_active": true, "kinetic_energy": "O 76%, Si 20%", "motion": "bends SiO₄ groups"}, {"frequency_cm-1": 476, "symmetry": "B2g", "relative_intensity": null, "raman_active": true, "kinetic_energy": "O 77%, Si 18%", "motion": "bends SiO₄ groups"}, {"frequency_cm-1": 485, "symmetry": "Au", "relative_intensity": null, "raman_active": false, "kinetic_energy": "O 71%, Si 22%", "motion": "bends SiO₄ groups"}, {"frequency_cm-1": 521, "symmetry": "Ag", "relative_intensity": null, "raman_active": true, "kinetic_energy": "O 77%, Si 16%", "motion": "bends SiO₄ groups"}, {"frequency_cm-1": 524, "symmetry": "B3u (∥ a)", "relative_intensity": 21, "raman_active": false, "kinetic_energy": "O 82%", "motion": "bends SiO₄ groups"}, {"frequency_cm-1": 524, "symmetry": "B1g", "relative_intensity": null, "raman_active": true, "kinetic_energy": "O 84%", "motion": "bends SiO₄ groups"}, {"frequency_cm-1": 528, "symmetry": "B2u (∥ b)", "relative_intensity": 2, "raman_active": false, "kinetic_energy": "O 85%", "motion": "bends SiO₄ groups"}, {"frequency_cm-1": 539, "symmetry": "B3g", "relative_intensity": null, "raman_active": true, "kinetic_energy": "O 87%", "motion": "bends SiO₄ groups"}, {"frequency_cm-1": 547, "symmetry": "Au", "relative_intensity": null, "raman_active": false, "kinetic_energy": "O 83%", "motion": "bends SiO₄ groups"}, {"frequency_cm-1": 555, "symmetry": "B2g", "relative_intensity": null, "raman_active": true, "kinetic_energy": "O 89%", "motion": "bends SiO₄ groups"}, {"frequency_cm-1": 561, "symmetry": "B1u (∥ c)", "relative_intensity": 37, "raman_active": false, "kinetic_energy": "O 80%, Si 16%", "motion": "bends SiO₄ groups"}, {"frequency_cm-1": 568, "symmetry": "B1g", "relative_intensity": null, "raman_active": true, "kinetic_energy": "O 86%", "motion": "bends SiO₄ groups"}, {"frequency_cm-1": 575, "symmetry": "Ag", "relative_intensity": null, "raman_active": true, "kinetic_energy": "O 84%", "motion": "bends SiO₄ groups"}, {"frequency_cm-1": 590, "symmetry": "B2u (∥ b)", "relative_intensity": 18, "raman_active": false, "kinetic_energy": "O 88%", "motion": "bends SiO₄ groups"}, {"frequency_cm-1": 597, "symmetry": "B1u (∥ c)", "relative_intensity": 7, "raman_active": false, "kinetic_energy": "O 89%", "motion": "bends SiO₄ groups"}, {"frequency_cm-1": 597, "symmetry": "B3g", "relative_intensity": null, "raman_active": true, "kinetic_energy": "O 88%", "motion": "bends SiO₄ groups"}, {"frequency_cm-1": 601, "symmetry": "B2g", "relative_intensity": null, "raman_active": true, "kinetic_energy": "O 90%", "motion": "bends SiO₄ groups"}, {"frequency_cm-1": 602, "symmetry": "B3u (∥ a)", "relative_intensity": 12, "raman_active": false, "kinetic_energy": "O 87%", "motion": "bends SiO₄ groups"}, {"frequency_cm-1": 602, "symmetry": "Au", "relative_intensity": null, "raman_active": false, "kinetic_energy": "O 91%", "motion": "bends SiO₄ groups"}, {"frequency_cm-1": 611, "symmetry": "Ag", "relative_intensity": null, "raman_active": true, "kinetic_energy": "O 86%", "motion": "bends SiO₄ groups"}, {"frequency_cm-1": 613, "symmetry": "B1u (∥ c)", "relative_intensity": 4, "raman_active": false, "kinetic_energy": "O 96%", "motion": "bends SiO₄ groups"}, {"frequency_cm-1": 615, "symmetry": "Au", "relative_intensity": null, "raman_active": false, "kinetic_energy": "O 91%", "motion": "bends SiO₄ groups"}, {"frequency_cm-1": 621, "symmetry": "B2g", "relative_intensity": null, "raman_active": true, "kinetic_energy": "O 90%", "motion": "bends SiO₄ groups"}, {"frequency_cm-1": 621, "symmetry": "B2u (∥ b)", "relative_intensity": 0, "raman_active": false, "kinetic_energy": "O 90%", "motion": "bends SiO₄ groups"}, {"frequency_cm-1": 623, "symmetry": "B3u (∥ a)", "relative_intensity": 4, "raman_active": false, "kinetic_energy": "O 86%", "motion": "bends SiO₄ groups"}, {"frequency_cm-1": 625, "symmetry": "B1g", "relative_intensity": null, "raman_active": true, "kinetic_energy": "O 85%", "motion": "bends SiO₄ groups"}, {"frequency_cm-1": 633, "symmetry": "B3g", "relative_intensity": null, "raman_active": true, "kinetic_energy": "O 93%", "motion": "bends SiO₄ groups"}, {"frequency_cm-1": 837, "symmetry": "B1u (∥ c)", "relative_intensity": 6, "raman_active": false, "kinetic_energy": "O 88%", "motion": "stretches Si–O"}, {"frequency_cm-1": 842, "symmetry": "B2g", "relative_intensity": null, "raman_active": true, "kinetic_energy": "O 87%", "motion": "stretches Si–O"}, {"frequency_cm-1": 843, "symmetry": "B3u (∥ a)", "relative_intensity": 2, "raman_active": false, "kinetic_energy": "O 93%", "motion": "stretches Si–O"}, {"frequency_cm-1": 845, "symmetry": "Au", "relative_intensity": null, "raman_active": false, "kinetic_energy": "O 89%", "motion": "stretches Si–O"}, {"frequency_cm-1": 848, "symmetry": "B2u (∥ b)", "relative_intensity": 21, "raman_active": false, "kinetic_energy": "O 88%", "motion": "stretches Si–O"}, {"frequency_cm-1": 849, "symmetry": "B3g", "relative_intensity": null, "raman_active": true, "kinetic_energy": "O 88%", "motion": "stretches Si–O"}, {"frequency_cm-1": 850, "symmetry": "Ag", "relative_intensity": null, "raman_active": true, "kinetic_energy": "O 85%", "motion": "stretches Si–O"}, {"frequency_cm-1": 854, "symmetry": "B1g", "relative_intensity": null, "raman_active": true, "kinetic_energy": "O 96%", "motion": "stretches Si–O symmetrically"}, {"frequency_cm-1": 870, "symmetry": "B3g", "relative_intensity": null, "raman_active": true, "kinetic_energy": "O 72%, Si 27%", "motion": "stretches Si–O antisymmetrically"}, {"frequency_cm-1": 871, "symmetry": "B2u (∥ b)", "relative_intensity": 81, "raman_active": false, "kinetic_energy": "O 68%, Si 32%", "motion": "stretches Si–O antisymmetrically"}, {"frequency_cm-1": 871, "symmetry": "Au", "relative_intensity": null, "raman_active": false, "kinetic_energy": "O 72%, Si 28%", "motion": "stretches Si–O antisymmetrically"}, {"frequency_cm-1": 872, "symmetry": "B2g", "relative_intensity": null, "raman_active": true, "kinetic_energy": "O 71%, Si 29%", "motion": "stretches Si–O antisymmetrically"}, {"frequency_cm-1": 874, "symmetry": "Ag", "relative_intensity": null, "raman_active": true, "kinetic_energy": "O 70%, Si 30%", "motion": "stretches Si–O"}, {"frequency_cm-1": 879, "symmetry": "B1u (∥ c)", "relative_intensity": 0, "raman_active": false, "kinetic_energy": "O 71%, Si 29%", "motion": "stretches Si–O antisymmetrically"}, {"frequency_cm-1": 900, "symmetry": "B3u (∥ a)", "relative_intensity": 1, "raman_active": false, "kinetic_energy": "O 63%, Si 37%", "motion": "stretches Si–O antisymmetrically"}, {"frequency_cm-1": 900, "symmetry": "Au", "relative_intensity": null, "raman_active": false, "kinetic_energy": "O 56%, Si 44%", "motion": "stretches Si–O antisymmetrically"}, {"frequency_cm-1": 903, "symmetry": "B1u (∥ c)", "relative_intensity": 33, "raman_active": false, "kinetic_energy": "O 55%, Si 45%", "motion": "stretches Si–O antisymmetrically"}, {"frequency_cm-1": 903, "symmetry": "B3u (∥ a)", "relative_intensity": 100, "raman_active": false, "kinetic_energy": "O 60%, Si 40%", "motion": "stretches Si–O antisymmetrically"}, {"frequency_cm-1": 907, "symmetry": "B1g", "relative_intensity": null, "raman_active": true, "kinetic_energy": "O 61%, Si 39%", "motion": "stretches Si–O antisymmetrically"}, {"frequency_cm-1": 910, "symmetry": "B2u (∥ b)", "relative_intensity": 0, "raman_active": false, "kinetic_energy": "O 57%, Si 42%", "motion": "stretches Si–O antisymmetrically"}, {"frequency_cm-1": 913, "symmetry": "Ag", "relative_intensity": null, "raman_active": true, "kinetic_energy": "O 61%, Si 39%", "motion": "stretches Si–O antisymmetrically"}, {"frequency_cm-1": 915, "symmetry": "B3g", "relative_intensity": null, "raman_active": true, "kinetic_energy": "O 58%, Si 42%", "motion": "stretches Si–O antisymmetrically"}, {"frequency_cm-1": 919, "symmetry": "B2g", "relative_intensity": null, "raman_active": true, "kinetic_energy": "O 58%, Si 42%", "motion": "stretches Si–O antisymmetrically"}, {"frequency_cm-1": 926, "symmetry": "B1g", "relative_intensity": null, "raman_active": true, "kinetic_energy": "O 60%, Si 40%", "motion": "stretches Si–O antisymmetrically"}, {"frequency_cm-1": 929, "symmetry": "B1u (∥ c)", "relative_intensity": 53, "raman_active": false, "kinetic_energy": "O 62%, Si 38%", "motion": "stretches Si–O antisymmetrically"}, {"frequency_cm-1": 931, "symmetry": "Au", "relative_intensity": null, "raman_active": false, "kinetic_energy": "O 59%, Si 40%", "motion": "stretches Si–O antisymmetrically"}, {"frequency_cm-1": 937, "symmetry": "Ag", "relative_intensity": null, "raman_active": true, "kinetic_energy": "O 61%, Si 39%", "motion": "stretches Si–O antisymmetrically"}, {"frequency_cm-1": 964, "symmetry": "B3u (∥ a)", "relative_intensity": 0, "raman_active": false, "kinetic_energy": "O 60%, Si 40%", "motion": "stretches Si–O antisymmetrically"}, {"frequency_cm-1": 969, "symmetry": "B2g", "relative_intensity": null, "raman_active": true, "kinetic_energy": "O 61%, Si 39%", "motion": "stretches Si–O antisymmetrically"}, {"frequency_cm-1": 973, "symmetry": "B2u (∥ b)", "relative_intensity": 0, "raman_active": false, "kinetic_energy": "O 60%, Si 40%", "motion": "stretches Si–O antisymmetrically"}, {"frequency_cm-1": 979, "symmetry": "B1g", "relative_intensity": null, "raman_active": true, "kinetic_energy": "O 61%, Si 39%", "motion": "stretches Si–O antisymmetrically"}, {"frequency_cm-1": 980, "symmetry": "B3g", "relative_intensity": null, "raman_active": true, "kinetic_energy": "O 59%, Si 41%", "motion": "stretches Si–O antisymmetrically"}]}, "ground_state": {"method": "r²SCAN", "program": "dft", "energy_above_hull_meV_per_atom": 45, "magnetic_order": "none"}, "notes_on_the_results": {"notes": ["The second strongest line, at 871 cm⁻¹, is 81% as strong as the strongest, so a small error could make them change places.", "The Born charges, as means over directions and each element's atoms, are 2.15 for Zn, 3.12 for Si and −1.85 for O. A line's dipole needn't follow from the mean Born charges, since their principal values run from 1.74 to 2.50 for Zn and from −2.54 to −1.26 for O.", "The remaining notes are on the crystal's structure and ground state.", "The crystal lies 45 meV per atom above another structure of this formula, a measured one (COD 9007627) in space group R-3."]}, "run_times": {"this_property": ["r²SCAN DFPT Γ-point phonons, permittivity and Born charges with their ground state (56 atoms, 16 k-points, further k-points of its own for the field's response): 9 s on one H100 GPU."]}}